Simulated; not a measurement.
{"formula": "AgIn5Se8", "space_group": "P-42m", "property": "point defect", "of": {"defect": "Mg on In's site", "site": ["In", "1b", 0.5, 0.5, 0.5]}, "method": {"name": "r²SCAN+rVV10 supercell at one k-point, searched from several starting structures in PBEsol, corrected for its size, and set against HSE06's band edges", "program": "VASP 6.6.1, with our DFT code for the band edges and the permittivity, and pydefect 0.10.1 for the correction", "known_error": "Twenty-four acceptors' levels were 0.26 eV from measured ones on average, and mostly too deep; formation energies were 0.5 eV off for Schottky and Frenkel pairs, nearly all in halides, and a like calculation of neutral oxygen vacancies was 0.8 eV off."}, "notes": ["Only the nearest neighbours are listed, so longer bonds may be left out.", "The remaining notes are on the crystal's structure and ground state.", "A real form can lie above another if it is made at high pressure or temperature. DFT can also misrank two forms, as r²SCAN puts rutile above anatase, and hcp Co above bcc.", "r²SCAN+rVV10 puts Cu's and Ag's filled d levels too high, so such a compound's gap is typically 0.6 to 1.1 eV too narrow, and can close."], "caution": "Some of these results are doubtful; see the notes after them.", "values": {"host_band_gap_eV": 1.18, "stable_charges": [0, -1], "transition_levels": [{"charges": "0/-1", "above_valence_band_eV": 0.18, "below_conduction_band_eV": 1.0, "kind": "shallow acceptor"}], "formation_energy_with_fermi_level_at_valence_band_top_eV": {"0": 0.7, "-1": 0.88}, "formation_energy_with_fermi_level_in_mid_gap_eV": 0.29, "growth_for_these_energies": {"favours_the_defect": "most", "chemical_potentials_from_elements_at_0_K_eV": {"Mg": -3.03, "In": -1.69}, "in_equilibrium_with": ["elemental Se", "solid In₂Se₃ (structure by analogy)", "solid MgIn₂Se₄ from the Materials Project"]}}, "structure": {"cell": {"a": 5.799, "c": 11.761}, "sites": [["Ag", "1a", 0, 0, 0], ["In", "1b", 0.5, 0.5, 0.5], ["In", "4m", 0, 0.5, 0.2453], ["Se", "4n", 0.225, 0.225, 0.3883], ["Se", "4n", 0.2754, 0.2754, 0.8836]], "relaxed_in": "r²SCAN+rVV10", "starting_structure": "a measured one from the Crystallography Open Database"}, "ground_state": {"method": "r²SCAN+rVV10", "program": "our DFT code", "energy_above_hull_meV_per_atom": 6, "magnetic_order": "none"}, "notes_on_the_results": {"notes": ["Charges from +1 to −1 were calculated, in a supercell of 56 atoms whose images lie 11.6 Å apart. There, at one mean-value k-point, away from Γ, VASP relaxed nine defect structures with PBEsol, and then, with r²SCAN+rVV10, the best at each charge that the defect held. A relaxation stops, often at its first step in the second functional, once it is predicted to gain under 4 meV more in the first or 8 meV in the second, and that gain is counted. One that runs out of steps may have up to 50 meV left. The size correction (after Kumagai and Oba) uses a static permittivity of 10.4 to 11.5 by axis. Of two sites it is on the one that is lowest at a charge of −1, by 0.34 eV in PBEsol. Its other charges were started only there, and on another site its levels may differ.", "Aligned by the mean electrostatic potential, HSE06's valence-band top lies 0.36 eV below r²SCAN+rVV10's, and its conduction-band bottom 0.19 eV above r²SCAN+rVV10's, whose gap is 0.63 eV with the supercell's settings. Unless it is said below, a deep level stays put while those edges move, so its depth changes by that edge's shift.", "The level (0/−1) is shallow: no deeper state of its hole was found by a search that began in PBEsol, and a hydrogen-like model with a calculated band mass of 1.6 free-electron masses binds it by roughly 0.18 eV.", "At a charge of −1, it has 4 Se at 2.58 Å, where In had 4 Se at 2.61 Å.", "These energies put the crystal 2 meV per atom above its competing phases of other formulas, which is within the functional's error, so it is taken as level with them, which narrows the chemical potentials' range or fixes them.", "With the Fermi level less than 0.30 eV below the conduction-band bottom its energy is below zero, so it would form until it had pushed the Fermi level back.", "The remaining notes are on the crystal's structure and ground state.", "The crystal lies 6 meV per atom above another structure of this formula, one built by analogy with a form of AgIn₅S₈, in space group F-43m."]}, "run_times": {"this_property": ["Our DFT code, r²SCAN single point, 2 runs (14 atoms): 17 s (32 k-points) and 29 s (100 k-points) on 4 vCPUs (AMD EPYC).", "Our DFT code, r²SCAN single point with band energies (14 atoms, 64 k-points, bands at 59 k-points): 21 s on 16 vCPUs (AMD EPYC).", "Our DFT code, r²SCAN single point with band energies (14 atoms, 64 k-points, bands at 14 k-points): 31 s on 4 vCPUs (AMD EPYC).", "Our DFT code, HSE06 single point with band energies (14 atoms, 75 k-points, bands at 2 k-points): 4.1 min on 16 vCPUs (AMD EPYC).", "Our DFT code, r²SCAN single point with band energies (14 atoms, 75 k-points, bands at 4 k-points): 15 s on 4 vCPUs (AMD EPYC).", "Our DFT code, r²SCAN DFPT Γ-point phonons, permittivity and Born charges with their ground state (14 atoms, 100 k-points, 405-point k-mesh for the density and further k-points of its own for the field's response): 4.1 min on 16 vCPUs (AMD EPYC).", "pydefect, finite-size charge corrections, 8 runs: 2 to 3 s each on 4 vCPUs (AMD EPYC), summing to 18 s.", "Its runs, timed or not, include those on the perfect crystal, and any on an element, but not those behind its hull of competing phases."]}}